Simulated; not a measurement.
{"formula": "Cs2CuNbSe4", "space_group": "Fddd", "property": "the gap and the moments in a hybrid functional", "method": {"name": "a hybrid functional, starting from the crystal as relaxed in r²SCAN+rVV10", "program": "dft", "settings": {"hybrid": "B3LYP"}, "run_in": "B3LYP", "as_run": ["The DFT code calculated the crystal as relaxed in r²SCAN+rVV10, with no atom moved, in B3LYP, which has 20% exact exchange at every range, with parameters fitted to molecules."], "in_general": "Bands and any moments are made self-consistent in the hybrid from the ground state's magnetic order, with atoms held and without spin–orbit coupling. The less a crystal screens, the more exact exchange it needs. In our tests against 125 nonmagnetic solids' measured gaps, HSE06 was mostly nearer where PBE0 gave under 5 eV, which averaged 0.5 too wide. PBE0 was nearer above. Beyond 6.5 eV both fell short. The DFT code gives the levels and the moments, and our own scripts find the band edges among them."}, "notes": ["The DFT code calculated the crystal as relaxed in r²SCAN+rVV10, with no atom moved, in B3LYP, which has 20% exact exchange at every range, with parameters fitted to molecules."], "structure": {"origin_choice": 2, "cell": {"a": 5.773, "b": 14.454, "c": 25.259}, "sites": [["Cs", "16g", 0.125, 0.125, 0.4461], ["Cu", "8a", 0.125, 0.125, 0.125], ["Nb", "8b", 0.125, 0.125, 0.625], ["Se", "32h", 0.1219, 0.2796, 0.9295]], "relaxed_in": "r²SCAN+rVV10", "starting_structure": "a measured one from the Crystallography Open Database"}, "values": {"band_gap_by_B3LYP_in_eV": 2.94}, "notes_on_the_results": {"notes": ["Band gap (B3LYP): 2.94 eV, indirect, from a point near k = (0.57, 0.08, 0.08) to Γ. The least direct gap is 3.31 eV, at Γ. r²SCAN+rVV10's own gap is 1.87 eV, and its least direct gap is 2.24 eV. Here k is in the reciprocal axes of the conventional cell."]}, "run_times": {"this_calculation": ["B3LYP single point with band energies (16 atoms, 24 k-points, bands at 2 k-points): 49 s on 32 vCPUs (Intel Xeon)."]}}